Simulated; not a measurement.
{"formula": "HfNi2P2", "space_group": "P-3m1", "property": "Bader charges", "method": {"name": "r²SCAN, with Bader's analysis of the density", "program": "our DFT code", "known_error": "In our tests on over 100 crystals, our DFT code's and VASP's mean charges of an element differed by 0.01 e in the median, and by about 0.3 e at most, in perchlorates, where our DFT code's match a calculation with all the electrons."}, "notes": ["A Bader charge is not an oxidation state: in a salt it's usually smaller, and in an alloy it also counts how the atoms share the space.", "Our own script averages the atoms' charges, and gives any maximum of the density on a bond between two like atoms of a non-metal or metalloid to those atoms.", "Electrons between the atoms, as in an electride, count as an atom's unless the density has a maximum there.", "The values leave out spin–orbit coupling."], "caution": "The crystal's structure or ground state is in some doubt; see the notes after the results.", "structure": {"cell": {"a": 3.69, "c": 5.977}, "sites": [["Hf", "1a", 0, 0, 0], ["Ni", "2d", "1/3", "2/3", 0.3616], ["P", "2d", "1/3", "2/3", 0.7371]], "relaxed_in": "r²SCAN", "starting_structure": "a calculated one from the Alexandria database"}, "values": {"mean_charges_e": {"Hf": 1.81, "Ni": 0.11, "P": -1.02}, "mean_basin_volumes_Å3": {"Hf": 12.8, "Ni": 11.6, "P": 17.3}}, "ground_state": {"method": "r²SCAN", "program": "our DFT code", "energy_above_hull_meV_per_atom": 10, "magnetic_order": "antiferromagnetic", "kind_of_order_is_decided_in_this_method": false}, "notes_on_the_results": {"notes": ["The remaining notes are on the crystal's structure and ground state.", "The magnetic order is undecided, since the lowest states are too close to rank with confidence. Only some starts reach its moments, and DFT often gives such a metal moments that the real one lacks, so this one's may not be real."]}, "run_times": {"this_property": ["Our DFT code, r²SCAN single point with Bader charges (10 atoms, 845 k-points, spin-polarised): 21 s on 16 vCPUs (AMD EPYC)."]}}